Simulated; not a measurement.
{"formula": "Sc2Ti2GeSi", "space_group": "P4mm", "property": "magnetic ordering temperature, exchange couplings and magnons", "method": {"name": "r²SCAN linear response, with a classical Monte Carlo", "program": "The DFT code and UppASD 6.0.2"}, "notes": ["The spins are turned slightly, with all the electrons free to relax, and the energy is mapped on E = −Σ J e·e over pairs of unit vectors, so a positive J favours parallel spins.", "The response is on a k-mesh of 400 points, with 132 empty bands and a smearing of 0.1 eV.", "The Curie–Weiss temperature is much rougher than an ordering temperature, and can have the wrong sign where couplings compete.", "A coupling's neighbours are the number of such pairs that an atom of its first site has, on average.", "An element's sites are numbered as they come in the structure.", "The remaining notes are on the crystal's structure and ground state.", "r²SCAN can give a metal moments that are too large, or that the real one lacks, and can choose the wrong order."], "caution": "Some of these results are doubtful; see the notes after them.", "values": {"neel_temperature_K": 93, "mean_field_temperature_K": 225, "curie_weiss_temperature_K": 205, "model_keeps_the_order": true, "magnon_bandwidth_meV": 618, "fastest_magnon_speed_km_per_s": null, "mean_spins_with_what_they_induce_μB": {"Ti": 0.7}, "chief_couplings": [{"pair": "Ti–Ti", "distance_Å": 2.75, "neighbours": 4, "spins": "parallel", "J_meV": 25.2}, {"pair": "Ti–Ti", "distance_Å": 3.89, "neighbours": 4, "spins": "parallel", "J_meV": -12.5}, {"pair": "Ti–Ti", "distance_Å": 5.51, "neighbours": 4, "spins": "parallel", "J_meV": -3.1}, {"pair": "Ti–Ti", "distance_Å": 6.16, "neighbours": 8, "spins": "parallel", "J_meV": 1.9}, {"pair": "Ti–Ti", "distance_Å": 8.26, "neighbours": 4, "spins": "parallel", "J_meV": -2.0}, {"pair": "Ti–Ti", "distance_Å": 8.26, "neighbours": 8, "spins": "opposed", "J_meV": -0.2}, {"pair": "Ti–Ti", "distance_Å": 8.71, "neighbours": 8, "spins": "parallel", "J_meV": 1.2}]}, "structure": {"cell": {"a": 3.895, "c": 7.277}, "sites": [["Sc", "1a", 0, 0, 0], ["Sc", "1b", 0.5, 0.5, 0.3059], ["Ti", "2c", 0.5, 0, 0.6576], ["Ge", "1a", 0, 0, 0.3937], ["Si", "1b", 0.5, 0.5, 0.9122]], "relaxed_in": "r²SCAN", "starting_structure": "a calculated one from the Open Quantum Materials Database"}, "ground_state": {"method": "r²SCAN", "program": "dft", "energy_above_hull_meV_per_atom": 0, "magnetic_order": "antiferromagnetic"}, "notes_on_the_results": {"notes": ["In this calculation it is a metal. The moment on Sc1 (0.20 μB) counts as induced, and not as a spin.", "All of one atom's couplings add up to: Ti +58.2 meV. In such a sum each counts as positive where it favours this order. The model fades them out between 7 and 14 Å, and each sum is of the faded ones, though the chief couplings are given whole. In the model, parallel spins lie 2.6 meV per spin above this order, with the structure held.", "In the model this order is stable against every small turn, so no spiral, canting or other order lies lower.", "Moments this small change their size as they turn, which the model leaves out, so the temperatures may be wrong by a factor of two or more. Couplings that oppose this order cancel 56% of those that favour it. The Monte Carlo's figure is sensitive to errors in that share.", "The magnons are from linear spin-wave theory without anisotropy. The higher magnons would be broadened by the electrons' spin flips. The model holds these small moments at a fixed size, so its magnons may be far off.", "With all its spins parallel, the crystal lies 6.0 meV per spin above this order in r²SCAN, which is far more than in the model. The long magnons' speed rests on that energy, so the model's, 8.7 km/s, isn't given as a value."]}, "run_times": {"this_property": ["r²SCAN single point (12 atoms, 64 k-points, spin-polarised, light settings): 15 s on 4 vCPUs (AMD EPYC).", "r²SCAN single point with exchange couplings (12 atoms, 400 k-points, spin-polarised): 17 min on 16 vCPUs (AMD EPYC).", "UppASD, classical Heisenberg Monte Carlo temperature scan with the model's ground state and spin waves (4 spins and 404 couplings per cell, supercells of some thousands of spins): 24 s on 16 vCPUs (AMD EPYC).", "Together these used 4.7 vCPU-hours."]}}